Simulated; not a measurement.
{"formula": "Ta2V4Ge3N3", "space_group": "C2/c", "property": "electric field gradients and quadrupole couplings", "method": {"name": "r²SCAN", "program": "dft", "known_error": "In our tests on 74 crystals, none a known magnet or with a U, 83 quadrupole couplings lay typically 10% from the measured ones, but small ones can be far off, and in four salts with nearly degenerate d orbitals Fe's Mössbauer splittings were mostly 1.6 to 3 times too large."}, "notes": ["The gradients are for atoms at rest. Vzz is the tensor's principal value of largest size. A coupling is the size of eQVzz/h, for the isotope's tabulated quadrupole moment Q (Stone, IAEA, INDC(NDS)-0833, 2021). A site's number counts its element's sites in the structure's order.", "Spin–orbit coupling is left out, which can move the gradients at and beside Ta. In our tests it moved some heavy elements' by next to nothing, and Bi's in Bi₂Se₃ by over half.", "The gradients are those of the magnetic state, whose order, uneven filling of the orbitals or slight distortion can give a site a gradient or an asymmetry that the structure's symmetry forbids. Where it makes a site's atoms differ, the largest is given. An NQR line leaves out the hyperfine field of that order, which would split it.", "The remaining notes are on the crystal's structure and ground state.", "r²SCAN can give a metal moments that are too large, or that the real one lacks, and can choose the wrong order."], "values": {"sites": {"Ta": {"Vzz_1e21_V_per_m2": -1.85, "asymmetry": 0.53, "isotope": "181Ta", "quadrupole_coupling_size_MHz": 142, "highest_NQR_line_MHz": 29.5}, "V1": {"Vzz_1e21_V_per_m2": -1.51, "asymmetry": 0.21, "Vzz_axis": "at 55° to its shortest bond (to N)", "isotope": "51V", "quadrupole_coupling_size_MHz": 1.89, "highest_NQR_line_MHz": 0.404}, "V2": {"Vzz_1e21_V_per_m2": -1.43, "asymmetry": 0.27, "Vzz_axis": "at 55° to its shortest bond (to N)", "isotope": "51V", "quadrupole_coupling_size_MHz": 1.8, "highest_NQR_line_MHz": 0.384}, "Ge1": {"Vzz_1e21_V_per_m2": -14.8, "asymmetry": 0.5, "isotope": "73Ge", "quadrupole_coupling_size_MHz": 70.1, "highest_NQR_line_MHz": 11.4}, "Ge2": {"Vzz_1e21_V_per_m2": -14.9, "asymmetry": 0.49, "isotope": "73Ge", "quadrupole_coupling_size_MHz": 70.6, "highest_NQR_line_MHz": 11.5}, "N1": {"Vzz_1e21_V_per_m2": -0.19, "asymmetry": 0.24, "isotope": "14N", "quadrupole_coupling_size_MHz": 0.095, "highest_NQR_line_MHz": 0.077}, "N2": {"Vzz_1e21_V_per_m2": -0.13, "asymmetry": 0.59, "isotope": "14N", "quadrupole_coupling_size_MHz": 0.065, "highest_NQR_line_MHz": 0.059}}}, "structure": {"cell": {"a": 9.215, "b": 5.317, "c": 12.575, "beta": 104.28}, "sites": [["Ta", "8f", 0.0514, 0.0847, 0.9001], ["V", "8f", 0.1114, 0.419, 0.0841], ["V", "8f", 0.2209, 0.4144, 0.4164], ["Ge", "4e", 0, 0.547, 0.25], ["Ge", "8f", 0.1843, 0.1011, 0.2496], ["N", "4c", 0.25, 0.25, 0], ["N", "8f", 0.0822, 0.2473, 0.5]], "relaxed_in": "r²SCAN", "starting_structure": "a calculated one from the Open Quantum Materials Database"}, "ground_state": {"method": "r²SCAN", "program": "dft", "energy_above_hull_meV_per_atom": 118, "magnetic_order": "antiferromagnetic"}, "notes_on_the_results": {"notes": ["By Löwdin's projections, V1's d orbitals hold 3.94 electrons, and dxy + dx²−y² − (dxz + dyz)/2 − dz² is −0.16, with z along the axis of Vzz; V2's d orbitals hold 3.94 electrons, and dxy + dx²−y² − (dxz + dyz)/2 − dz² is −0.16, with z along the axis of Vzz. These counts move charge from anions to cations, so they compare only between sites with like neighbours, and to about 0.03 electron. A positive imbalance makes Vzz more positive, but uneven p orbitals, which aren't counted, often outweigh it.", "At Ta, Ge1, Ge2, N1 and N2, a coarser mesh of k-points may change the gradient by up to a quarter, or by 0.04 × 10²¹ V/m² where it is small."]}, "run_times": {"this_property": ["r²SCAN single point with electric field gradients, 2 runs (24 atoms, spin-polarised): 7.8 min (288 k-points) and 16 min (720 k-points) on 16 vCPUs (Intel Xeon).", "r²SCAN single point (24 atoms, 288 k-points, spin-polarised): 6.4 min on 16 vCPUs (Intel Xeon).", "Together these used 7.9 vCPU-hours."]}}